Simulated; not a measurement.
{"formula": "HgAsP", "space_group": "C2", "property": "band gap", "method": {"name": "HSE06, without phonons or spin–orbit coupling, but for the values that name the coupling", "program": "dft", "known_error": "In our tests HSE06 closed several narrow gaps, of up to 0.3 eV, and an optical one of 0.75 eV. A zero can also be false where the real crystal has a lower symmetry."}, "caution": "The crystal's structure or ground state is in some doubt; see the notes after the results.", "values": {"band_gap_eV": 0.0, "band_gap_with_spin_orbit_eV": 0.0}, "structure": {"cell": {"a": 6.904, "b": 5.561, "c": 7.248, "beta": 103.66}, "sites": [["Hg", "4c", 0.2305, 0, 0.4914], ["As", "4c", 0.0995, 0.4681, 0.8684], ["P", "4c", 0.1012, 0.0421, 0.8994]], "relaxed_in": "r²SCAN+rVV10", "starting_structure": "a calculated one from the Alexandria database"}, "ground_state": {"method": "r²SCAN+rVV10", "program": "dft", "energy_above_hull_meV_per_atom": 101, "band_gap_eV": 0.0, "band_gap_with_spin_orbit_eV": 0.0, "magnetic_order": "none"}, "notes_on_the_results": {"notes": ["When HSE06 is made self-consistent with spin–orbit coupling, there is still no gap.", "The remaining notes are on the crystal's structure and ground state.", "The crystal's relaxation moved far from the starting structure."]}, "run_times": {"this_property": ["HSE06 single point with band energies (6 atoms, 108 k-points, bands at 8 k-points): 24 s on 16 vCPUs (AMD EPYC).", "r²SCAN+SOC single point with band energies (6 atoms, 192 k-points, with a search for the band edges over many further k-points): 19 s on 16 vCPUs (AMD EPYC).", "HSE06+SOC single point with band energies (6 atoms, 108 k-points, bands at 4 k-points): 3.0 min on 16 vCPUs (AMD EPYC).", "r²SCAN single point, 2 runs (6 atoms): 8 s (75 k-points) and 35 s (720 k-points) on 4 vCPUs (AMD EPYC).", "r²SCAN single point with band energies (6 atoms, 360 k-points, bands at 458 k-points): 15 s on 16 vCPUs (AMD EPYC).", "Together these used 67 vCPU-minutes."]}}